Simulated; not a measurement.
{"formula": "LaGaOSe2", "space_group": "Pca2_1", "property": "surface energy and band edges", "of": {"face": "(1 0 0)", "termination": "half a plane of La2Se2, with Se at 0.18 Å beneath it as cut"}, "method": {"name": "r²SCAN on a slab, with HSE06 for the band edges that are marked so", "program": "dft", "known_error": "In our tests on ten faces, ionisation energies were on average 0.4 eV off in HSE06 and 0.8 in r²SCAN, and up to 1.1 and 1.7 too low (MgO), and seven faces' affinities 0.3 and 0.4 eV off on average, and up to 0.9 and 1.2; the surface energy is untested."}, "notes": ["The cut leaves half of one plane on each side, and a face that ends in a whole plane can have very different values.", "The cut breaks 5.4 La–O (2.41 to 2.43 Å), 5.4 La–Se (3.35 Å) and 2.7 Ga–Se (2.44 Å) bonds per nm², for the two new faces together.", "The slab is bare and stoichiometric. A learned potential (PET-OMat) chose its cut and starting positions, from which r²SCAN relaxed it, with its middle held. A reconstruction may have been missed.", "The remaining notes are on the crystal's structure and ground state.", "The gap in r²SCAN is typically 20 to 30% too narrow, by our tests."], "structure": {"cell": {"a": 6, "b": 12.294, "c": 5.978}, "sites": [["La", "4a", 0.0025, 0.0953, 0], ["Ga", "4a", 0.0787, 0.3985, 0.4099], ["O", "4a", 0.2507, 0.9986, 0.7469], ["Se", "4a", 0.0068, 0.7795, 1.0021], ["Se", "4a", 0.0279, 0.4155, 1.0062]], "relaxed_in": "r²SCAN", "starting_structure": "a calculated one from the Materials Project", "slab": {"atoms": 60, "thickness_A": 18.0, "surface_cell": {"a": 5.98, "b": 12.29, "gamma": 90.0}}}, "values": {"surface_energy_J_per_m2": 0.61, "ionisation_energy_eV": 4.91, "electron_affinity_eV": 2.84, "ionisation_energy_hse06_eV": 5.23, "electron_affinity_hse06_eV": 2.62, "gap_at_face_eV": 2.07, "tensile_surface_stress_averaged_over_directions_N_per_m": -0.4, "outer_atoms_move_out_from_slab_middle_A": {"La": -0.49, "Se": 0.18}}, "ground_state": {"method": "r²SCAN", "program": "dft", "energy_above_hull_meV_per_atom": 0, "magnetic_order": "none"}, "notes_on_the_results": {"notes": ["Another cut of this face gives 0.65 J/m²."]}, "run_times": {"this_property": ["The learned potential PET-OMat, first guess at the structure, which DFT may not use (20 atoms): 7 s on 4 vCPUs (Intel Xeon).", "The learned potential PET-OMat, screening and relaxations of candidate slabs, 3 runs (at most 128 atoms): from 80 s (1 face) to 11 min (12 faces) on 16 vCPUs (AMD EPYC), summing to 15 min.", "r²SCAN relaxation in a fixed cell, 8 runs (cell with vacuum): from 14 s (20 atoms, 9 k-points, 5 steps) to 69 s (60 atoms, 6 k-points, 9 steps) on 16 vCPUs (AMD EPYC), summing to 5.9 min.", "r²SCAN single point, 8 runs: from 19 s (20 atoms, 9 k-points, cell with vacuum) to 30 s (40 atoms, 3 k-points, cell with vacuum) on 4 vCPUs (AMD EPYC), summing to 3.6 min.", "r²SCAN single point, 7 runs (cell with vacuum): from 20 s (40 atoms, 8 k-points) to 41 s (60 atoms, 8 k-points) on 16 vCPUs (AMD EPYC), summing to 3.3 min.", "r²SCAN single point with band energies, 4 runs (cell with vacuum): from 71 s (40 atoms, 16 k-points, bands at 28 k-points) to 2.5 min (60 atoms, 8 k-points, bands at 22 k-points) on 16 vCPUs (AMD EPYC), summing to 7.7 min.", "r²SCAN single point with band energies, 2 runs (20 atoms, bands at 1 k-point): 17 s (24 k-points) and 18 s (18 k-points) on 4 vCPUs (AMD EPYC).", "HSE06 single point (20 atoms, 24 k-points): 53 s on 16 vCPUs (AMD EPYC).", "HSE06 single point, 4 runs (cell with vacuum): from 44 s (20 atoms, 9 k-points) to 93 s (40 atoms, 3 k-points) on 16 vCPUs (AMD EPYC), summing to 5.2 min.", "Together these used 10 vCPU-hours.", "These runs were for 4 cuts of its faces together."]}}